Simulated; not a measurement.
{"formula": "Au8Al2Si", "space_group": "Immm", "property": "Mössbauer parameters", "of": {"nucleus": "197Au"}, "method": {"name": "r²SCAN", "program": "dft", "known_error": "Those of linear gold(I) were 11 to 38% too small, and those of square-planar gold(III) up to 1.9 mm/s off, most of all where the measured one is near zero."}, "notes": ["Spin–orbit coupling is left out, which can move the gradients at and beside Au. In our tests it moved some heavy elements' by next to nothing, and Bi's in Bi₂Se₃ by over half."], "caution": "Some of these results are doubtful; see the notes after them.", "structure": {"cell": {"a": 4.307, "b": 6.354, "c": 13.858}, "sites": [["Au", "4g", 0, 0.2646, 0], ["Au", "4i", 0, 0, 0.199], ["Au", "8l", 0, 0.2392, 0.3663], ["Al", "4j", 0.5, 0, 0.3277], ["Si", "2b", 0, 0.5, 0.5]], "relaxed_in": "r²SCAN", "starting_structure": "a calculated one from the Alexandria database"}, "values": {"sites": {"Au1": {"isomer_shift_mm_per_s": null, "quadrupole_splitting_mm_per_s": 1.29, "Vzz_1e21_V_per_m2": 11.8, "asymmetry": 0.43, "Vzz_axis": "along b (towards a neighbouring Au)"}, "Au2": {"isomer_shift_mm_per_s": null, "quadrupole_splitting_mm_per_s": -0.15, "Vzz_1e21_V_per_m2": -1.34, "asymmetry": 0.38, "Vzz_axis": "along a"}, "Au3": {"isomer_shift_mm_per_s": null, "quadrupole_splitting_mm_per_s": 1.04, "Vzz_1e21_V_per_m2": 9.7, "asymmetry": 0.24, "Vzz_axis": "at 88° to its shortest bond (to Si)"}}}, "ground_state": {"method": "r²SCAN", "program": "dft", "energy_above_hull_meV_per_atom": 67, "magnetic_order": "none"}, "notes_on_the_results": {"notes": ["The parameters are for atoms at rest. Velocities are for the γ ray of 77.3 keV. The splitting has the sign of eQVzz, for the ground level's tabulated quadrupole moment Q of +547 mb (Stone, IAEA, INDC(NDS)-0833, 2021). A site's number counts its element's sites in the structure's order.", "At Au1 the isomer shift comes out as +0.96 mm/s.", "At Au1, a coarser mesh of k-points changes the quadrupole splitting by 0.07 mm/s.", "At Au2 the isomer shift comes out as +0.39 mm/s.", "At Au2, a coarser mesh of k-points changes the quadrupole splitting by 0.01 mm/s.", "At Au3 the isomer shift comes out as +1.83 mm/s.", "By Löwdin's projections in the DFT code, Au1's d orbitals hold 9.67 electrons, and dxy + dx²−y² − (dxz + dyz)/2 − dz² is −0.03, with z along the axis of Vzz; Au2's d orbitals hold 9.70 electrons, and dxy + dx²−y² − (dxz + dyz)/2 − dz² is +0.02, with z along the axis of Vzz; Au3's d orbitals hold 9.65 electrons, and dxy + dx²−y² − (dxz + dyz)/2 − dz² is −0.09, with z along the axis of Vzz. These counts move charge from anions to cations, so they compare only between sites with like neighbours, and to about 0.03 electron. A positive imbalance makes Vzz more positive, but uneven p orbitals, which aren't counted, often outweigh it.", "The isomer shift is against a source in Pt, from the density at the nucleus by a straight line that is fitted to the measured shifts of 12 sites. It misses those by nearly a fifth of their range, so the shift isn't given as a value."]}, "run_times": {"this_property": ["r²SCAN single point with electric field gradients (11 atoms, 1,080 k-points): 44 s on 4 vCPUs (Intel Xeon).", "r²SCAN single point with electric field gradients on a coarser k-mesh as a check (11 atoms, 480 k-points): 45 s on 4 vCPUs (Intel Xeon).", "r²SCAN single point (11 atoms, 480 k-points): 31 s on 4 vCPUs (AMD EPYC).", "Together these used 8.0 vCPU-minutes."]}}